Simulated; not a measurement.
{"material": "amorphous Al₀.₅Hf₀.₅O₁.₀₇N₀.₄₆ on Si", "family": "amorphous insulators on silicon, germanium and other cubic channels", "design": {"channel": "Si", "host": "Hf", "guest": "Al", "share": 0.5, "nitrogen": 0.3}, "what": "band alignment of amorphous Al₀.₅Hf₀.₅O₁.₀₇N₀.₄₆ and Si(001), as the mean of 10 stacks", "method": "A stack is periodic, with two abrupt interfaces on Si(001), and has no native oxide, interlayer, hydrogen or fixed charge. The insulator has just enough extra anions to take the electrons of the faces' cut bonds. The insulator was melted and quenched between the faces by the learned potential PET-MAD, with every mass set to 25 u, under restraints that keep the channel whole, its back bonds free of anions, the anions apart and the film unpolarised. Then r²SCAN relaxed it for up to about eight steps at one k-point, with the channel's inner planes held, and lined up the two sides by the potentials at their atoms. The insulator's edges are medians over 6 cells of the glass alone, which PET-MAD quenched and r²SCAN relaxed. They are from PBE0 with 1/ε∞ of exact exchange, in one snapshot of PET-MAD's zero-point and 300 K vibrations. The channel's edges are HSE06's at r²SCAN's lattice, with the valence edge raised as spin–orbit coupling raises r²SCAN's. The code is our DFT code, but for the channel's lattice and spin–orbit shift and the glass's ε∞, which are VASP's. The optical permittivity is from r²SCAN in VASP.", "check_against_measurements": {"summary": "This method failed its check, against internal photoemission from one group on 12 channels and photoemission from seven groups on silicon. Between channels, a change in the insulator's conduction edge over the channel's valence edge was 0.68 eV off (root mean square), where 0.5 was allowed and predicting no change gives 0.70. A change of insulator was 0.69 eV off for electrons, against 0.64, and 0.87 for holes, against 0.92. Without silica, both were about twice as far off as predicting no change. Against internal photoemission, the conduction edges of insulators other than silica lay 0.5 eV too low on silicon, on average, and 0.5 eV too high on germanium. Barriers for holes were 0.7 eV too high on average, and Al₂O₃'s and HfO₂'s on silicon 0.9 to 2.3 eV too high. Nine of the alloy channels weren't compared, SiGe among them. The channel's gap, which the barrier for electrons subtracts, is unchecked, as are the density, the permittivity and the bonds.", "properties": {}}, "caveats": ["The potential feels no long-range field, and it sets where the ions near the interface end up, and so the interface's dipole. Melting eight pairs again in r²SCAN moved their mean barriers by up to 0.7 eV, and the standard errors leave that out.", "A stack has a gap if r²SCAN gives it over 0.3 eV at its one k-point. The others are averaged in, and the mean is unsound if they are the majority.", "By our own rule, a cell is partly crystallised if its cations' strongest Bragg peak is over half a perfect crystal's. Glassy ones have 0.15 to 0.4 of it, and some lie between.", "The hybrid's gaps of these glasses can miss those of real films by about 2 eV either way. Silica's is 9.9 eV against a measured 8.9 (Afanas'ev and Stesmans, 2000)."], "against_photoemission": "This very pair wasn't compared. In the check's Al₂Hf₂O₇ on Si, the insulator's conduction edge over the channel's valence edge is 0.76 eV below one group's measured value, and the barrier for holes is 1.77 eV above one group's measured value. Nitrogen moves the valence edge, and this design may miss by another amount.", "percent_of_stacks_with_a_gap": 100.0, "channel_gap_ev": 1.117, "values": {"electron_barrier_ev": 1.08, "hole_barrier_ev": 2.577, "insulator_gap_ev": 4.773, "density_g_cm3": 6.771, "optical_permittivity": 4.158}, "standard_errors_of_sampling": {"electron_barrier_ev": 0.113, "hole_barrier_ev": 0.104, "insulator_gap_ev": 0.045, "density_g_cm3": 0.062, "optical_permittivity": 0.05}, "standard_deviation_between_stacks_ev": 0.315, "with_the_glass_edges_from": {"r2scan": {"electron_barrier_ev": 0.632, "hole_barrier_ev": 1.758}, "hse06": {"electron_barrier_ev": 0.923, "hole_barrier_ev": 2.346}, "dielectric_dependent_pbe0_at_rest": {"electron_barrier_ev": 1.235, "hole_barrier_ev": 2.676}}, "partly_crystallised_but_counted_with_the_rest": {"stacks": "0 of 10", "cells_of_the_glass": "0 of 6"}, "definitions": "The barrier for holes is the channel's valence edge less the insulator's, and that for electrons is the insulator's conduction edge less the channel's. By our own rule, the glass's valence edge passes over one filled level for every 20 anions, which in oxides usually puts it 0.2 to 0.7 eV under the highest, and with nitrogen can put it further. Its conduction edge passes over up to as many empty levels that are spread over fewer than ten atoms.", "run_times": ["r²SCAN and HSE06 on the channel's crystal in our DFT code (8 atoms): 26 s on 16 vCPUs (Intel Xeon).", "melt, quench and vibrations of the glass with PET-MAD, 6 runs (111 atoms): 2,237 to 5,123 s each on 4 vCPUs (AMD EPYC).", "r²SCAN relaxation of the glass in our DFT code, 6 runs (111 atoms): 168 to 415 s each on 16 vCPUs (AMD EPYC, Intel Xeon).", "levels of the glass in our DFT code, once with HSE06 and twice with dielectric-dependent PBE0, 6 runs (111 atoms): 306 to 1,129 s each on 16 vCPUs (AMD EPYC, Intel Xeon).", "melt and quench of the insulator on the channel with PET-MAD, 10 runs (228 atoms): 511 to 2,838 s each on 16 vCPUs (AMD EPYC, Intel Xeon).", "r²SCAN relaxation of the stack in our DFT code, 10 runs (228 atoms): 135 to 395 s each on 16 vCPUs (AMD EPYC, Intel Xeon)."]}